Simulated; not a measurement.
{"formula": "K2AgSbS4", "space_group": "Pnn2", "property": "Bader charges", "method": {"name": "r²SCAN+rVV10, with Bader's analysis of the density", "program": "our DFT code", "known_error": "In our tests on over 100 crystals, our DFT code's and VASP's mean charges of an element differed by 0.01 e in the median, and by about 0.3 e at most, in perchlorates, where our DFT code's match a calculation with all the electrons."}, "notes": ["Sites are numbered by element in the order of the structure's list, and are given only where an element's atoms differ by 0.05 e or more.", "A Bader charge is not an oxidation state: in a salt it's usually smaller, and in an alloy it also counts how the atoms share the space.", "Our own script averages the atoms' charges, and gives any maximum of the density on a bond between two like atoms of a non-metal or metalloid to those atoms.", "The values leave out spin–orbit coupling.", "The remaining notes are on the crystal's structure and ground state.", "r²SCAN+rVV10 puts Cu's and Ag's filled d levels too high, so such a compound's gap is typically 0.6 to 1.1 eV too narrow, and can close."], "structure": {"cell": {"a": 10.212, "b": 10.494, "c": 7.852}, "sites": [["K", "2a", 0, 0, 0], ["K", "2b", 0, 0.5, 0.3376], ["K", "4c", 0.2548, 0.2291, 0.4994], ["Ag", "2a", 0, 0, 0.5125], ["Ag", "2b", 0, 0.5, 0.7968], ["Sb", "4c", 0.2281, 0.7742, 0.5001], ["S", "4c", 0.0449, 0.7974, 0.3196], ["S", "4c", 0.075, 0.2783, 0.8438], ["S", "4c", 0.2145, 0.9486, 0.6881], ["S", "4c", 0.2182, 0.577, 0.64]], "relaxed_in": "r²SCAN+rVV10", "starting_structure": "a measured one from the Crystallography Open Database"}, "values": {"mean_charges_e": {"K": 0.83, "Ag": 0.4, "Sb": 1.63, "S": -0.92}, "charges_of_unlike_sites_e": {"S1": -0.95, "S2": -0.88, "S3": -0.94, "S4": -0.92}, "mean_basin_volumes_Å3": {"K": 21.0, "Ag": 23.0, "Sb": 18.5, "S": 31.7}}, "ground_state": {"method": "r²SCAN+rVV10", "program": "our DFT code", "energy_above_hull_meV_per_atom": 2, "magnetic_order": "none"}, "run_times": {"this_property": ["Our DFT code, r²SCAN+rVV10 single point with Bader charges (32 atoms, 54 k-points): 47 s on 16 vCPUs (AMD EPYC)."]}}